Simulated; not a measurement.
{"formula": "Ba2Pt4CuGa3", "space_group": "P-4m2", "property": "optical response and colour of a metal", "method": {"name": "r²SCAN", "program": "dft", "known_error": "In our tests on 21 metals, its reflectance near 633 nm missed the measured one by 4 percentage points in the median, but by 19 to 28 in copper, TiN and AuAl₂, and in an earlier test by 38 in VN."}, "notes": ["The spectrum is that of independent particles, without local fields or spin–orbit coupling. The free electrons' damping isn't calculated, but taken as 0.1 eV. The transitions between bands are smeared by 0.1 eV, and their lifetimes, which would smooth peaks and dips, are left out.", "A reflectance is a flat surface's at normal incidence, and the colour is that of its mirror reflection in daylight. They and ε are means over polarisations. The film is free-standing and has that mean ε, and the sunlight is AM1.5G. The sphere is far smaller than the wavelength, and a value for a range is a mean over photon energy.", "The lowest plasmon is taken as the first energy at which ε₁ rises through zero with an ε₂ under 2, or under 5 if that zero is sharp. The strongest peak of energy loss can lie far higher. Over 8 eV ε₁ often grazes zero, so the plasmon can be many eV wide, and another zero could have counted. Its energy hasn't been tested against measurement."], "values": {"unscreened_plasma_energy_of_free_electrons_eV": 4.34, "least_unscreened_plasma_energy_over_polarisations_eV": 2.8, "polarisation_of_plasmon_and_onset": "across c", "lowest_plasmon_eV": 11.85, "interband_onset_eV": null, "reflectance_percent": {"450 nm": 46, "550 nm": 53, "633 nm": 56, "650 nm": 56}, "permittivity_at_633_nm": {"ε1": -4.1, "ε2": 15}, "interband_ε2": {"0.5 eV": 73, "0.75 eV": 38, "1 eV": 36, "1.25 eV": 22, "1.5 eV": 16, "2 eV": 14, "3 eV": 9.6, "5 eV": 5.4}, "plasmonic_quality_−ε1/ε2_at_633_nm": 0.28, "colour_CIELAB": {"L*": 77, "a*": 1, "b*": 7, "C*": 7}, "sunlight_absorbed_by_an_opaque_piece_percent": 39, "daylight_through_a_10_nm_film_percent": 34, "width_of_hyperbolic_range_eV": 0.0, "absorption_of_a_small_sphere_in_water_um2_per_um3": {"400 to 700 nm": 23, "700 to 1350 nm": 6.6}, "mean_interband_ε2_from_800_to_2500_nm": 34}, "structure": {"cell": {"a": 4.467, "c": 10.322}, "sites": [["Ba", "2g", 0, 0.5, 0.2528], ["Pt", "1a", 0, 0, 0], ["Pt", "1b", 0.5, 0.5, 0], ["Pt", "2g", 0, 0.5, 0.6283], ["Cu", "1c", 0.5, 0.5, 0.5], ["Ga", "1d", 0, 0, 0.5], ["Ga", "2g", 0, 0.5, 0.88]], "relaxed_in": "r²SCAN", "starting_structure": "a calculated one from the Alexandria database"}, "ground_state": {"method": "r²SCAN", "program": "dft", "energy_above_hull_meV_per_atom": 57, "magnetic_order": "none"}, "notes_on_the_results": {"notes": ["The free electrons' plasma energy is 4.34 eV (4.9 across c and 2.8 along c). The plasmon is given for light polarised across c, where the crystal conducts best. That polarisation's ε₁ first rises through zero at 5.79 eV, but with an ε₂ of 3.9 that is too damped to count as a plasmon. With such a loss a zero counts only if its width is under a fifth of its energy, and this one's width is 4.27 eV. The lowest zero that is sharp, or has little loss, is the plasmon at 11.85 eV.", "For light polarised across c, the ε₂ of the transitions between bands is already over 1 at 0.3 eV, the lowest energy that is looked at, so no onset is given. A clear window, in which it stays under 1 just above the plasmon, is looked for only where the plasmon lies under 5 eV.", "At 633 nm, depending on the polarisation, it reflects 54% across c and 58% along c, a contrast of 4 points.", "The absorption of a small sphere of it in water has no strong, clear peak between 0.5 and 5 eV, but rises to 78 μm² per μm³ by 5 eV. The sphere's plasmon needs ε₁ near −3.5 and a small ε₂.", "From 5.88 eV to 6.73 eV, ε₁ is negative for one polarisation and positive for another, and that is the widest of several such stretches. But to count as hyperbolic it has to be larger in size than ε₂ in both, and no such range is 0.05 eV wide. Within that stretch it comes nearest at 6.60 eV, where ε is 0.42 + 3.6i across c and −0.41 + 3.5i along c."]}, "run_times": {"this_property": ["r²SCAN single point with independent-particle optics (10 atoms, 294 k-points, 147-point k-mesh for the optics, 169 bands, k·p interpolation between the k-points): 3.5 min on 4 vCPUs (Intel Xeon)."]}}